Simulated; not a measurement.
{"material": "amorphous Zr₆₅Ga₂₄Ti₁₁ oxide", "family": "optical oxide films and glasses", "design": {"base": "Zr", "second": "Ga", "second_percent": 24, "third": "Ti", "third_percent": 11, "fourth": null, "fourth_percent": 0}, "nominal_atomic_percent": {"Ga": 8.33, "O": 65.28, "Ti": 3.82, "Zr": 22.57}, "method": "One cell of this glass, which learned potentials quenched from the melt and DFT then relaxed. One cell's values scatter about the glass's. Springs kept the hot anions from pairing. So fast a quench leaves more disorder than a real glass has, and the composition may really crystallise or unmix. VASP then calculated the cells in r²SCAN+rVV10 at one k-point, without spin. A cell counts as relaxed if no force is over 0.15 eV/Å. A learned potential proposes how the ions follow a strain or a field, and directions in which it slides are pinned. That can leave one cell's modulus a fifth too high. The moduli are Voigt's averages, an upper bound. Neighbours are counted within 1.32 times the cation's usual distance to its three nearest anions, and their means are over the cations. The mean bond length averages each kind of bond's median. The formation energy is from the elements' crystals and molecules, whose runs had their own cutoff and k-meshes, with no correction. The electrons' responses are plain r²SCAN's. The spectrum is of independent electrons on a finer mesh, with the empty bands raised by HSE06's shift. Tauc's line is fitted where α is 30,000 to 200,000 per cm, and no gap is given where it ends well below the cells' lowest transitions. The index is at 633 nm, from ε∞ in a finite field, with that spectrum's dispersion.", "check_against_measurements": {"summary": "Against measurements on dense films and bulk glasses of oxides and oxynitrides, this method's mean error, and its root-mean-square error in a change, were: density 1% low and 5% (45 cases); Young's modulus 18% low and 21% (29 cases); index 1% high and 3% (34 cases); dielectric constant κ 3% low and 37% (76 cases); Tauc gap 13% low and 23% (31 cases, and 1 with no value). Over amorphous materials of all sorts, they were 1% high and 2% for 50 bond lengths, and 1% high and 13% for 53 coordination numbers. No formation energy or thermal conductivity was compared.", "properties": {"density": {"bar": "met", "least_change_taken_as_resolved": "12%"}, "Young's modulus": {"bar": "missed, with an error in a change of 21% (23% among films), against a bar of 11% and 64% for predicting no change", "least_change_taken_as_resolved": "26%"}, "refractive index": {"bar": "missed, with an error in a change of 4.1% among films, against a bar of 3.5% and 19% for predicting no change", "least_change_taken_as_resolved": "7%"}, "dielectric constant κ": {"bar": "missed, with an error in a change of 37% (45% among films), against a bar of 15% and 90% for predicting no change", "least_change_taken_as_resolved": "57%"}, "Tauc gap": {"bar": "missed, with an error in a change of 23%, against a bar of 9% and 39% for predicting no change", "least_change_taken_as_resolved": "26%"}, "mean bond length": {"bar": "missed, with an error in a change of 2.7% among films, against a bar of 2% and 22% for predicting no change", "least_change_taken_as_resolved": "4%"}, "mean coordination number": {"bar": "missed, with an error in a change of 13% (15% among films), against a bar of 10% and 69% for predicting no change", "least_change_taken_as_resolved": "17%"}}}, "known_limit": "In the comparison with measurements, five of nine films with much La or Zr had a calculated κ of 1.6 to 1.8 times the measured one, though two of LaLuO₃ had a third too little. So a rise in κ that comes from adding either may not be real.", "atoms_in_the_cell": {"Ga": 8, "O": 66, "Ti": 4, "Zr": 23}, "density_g_per_cm3": 5.157, "youngs_modulus_gpa": 113.696, "mean_coordination": 5.914, "mean_bond_length_angstrom": 2.071, "formation_energy_ev_per_atom": -3.27, "static_dielectric_constant": 20.011, "refractive_index": 2.129, "tauc_gap_ev": 4.673, "bulk_modulus_gpa": 115.707, "shear_modulus_gpa": 42.544, "electronic_dielectric_constant": 4.376, "hse06_gap_between_levels_at_gamma_ev": 4.426, "failures": [], "structure_from_the_learned_potential": {"cubic_cell_side_angstrom": 10.801, "positions_angstrom": {"Ga": [[6.562, 4.427, 6.526], [5.583, 1.612, 6.792], [9.533, 3.709, 7.196], [6.226, 7.668, 9.755], [0.455, 9.18, 0.17], [0.157, 6.262, 6.366], [5.563, 9.769, 4.616], [1.054, 1.427, 7.106]], "O": [[6.533, 2.831, 5.676], [0.634, 7.849, 7.086], [1.407, 10.205, 2.601], [2.699, 4.917, 8.377], [3.964, 2.361, 7.469], [6.539, 1.771, 2.924], [10.028, 1.968, 7.54], [8.318, 1.586, 10.395], [2.936, 3.804, 0.063], [3.788, 1.997, 2.132], [9.545, 10.291, 2.908], [9.948, 8.349, 1.223], [1.479, 7.541, 2.304], [9.515, 3.93, 5.291], [3.272, 0.399, 9.512], [7.166, 10.431, 0.99], [8.661, 7.52, 8.256], [4.499, 9.735, 0.871], [8.65, 5.972, 1.0], [5.291, 3.713, 9.463], [5.54, 1.495, 10.638], [10.69, 8.355, 9.467], [2.168, 8.459, 4.627], [0.18, 6.848, 4.454], [7.606, 3.695, 0.847], [2.173, 0.426, 5.824], [3.836, 2.862, 4.797], [7.118, 9.824, 3.63], [7.745, 8.241, 10.628], [1.427, 2.333, 8.925], [1.35, 2.903, 6.043], [10.359, 4.993, 2.97], [9.621, 2.549, 2.866], [8.593, 1.145, 5.041], [5.732, 8.044, 5.165], [7.817, 4.171, 7.841], [6.451, 5.743, 10.346], [6.819, 5.815, 5.371], [0.115, 5.534, 10.755], [9.013, 10.487, 8.919], [7.729, 4.796, 3.268], [5.781, 9.436, 9.161], [4.383, 7.261, 10.068], [3.916, 5.569, 4.796], [4.895, 4.834, 7.077], [8.044, 9.339, 6.349], [10.76, 5.016, 7.787], [4.987, 0.334, 5.657], [1.514, 5.203, 5.467], [6.575, 7.148, 2.172], [0.064, 0.145, 0.241], [4.266, 10.367, 3.331], [3.339, 8.782, 7.723], [0.682, 10.496, 7.784], [2.22, 8.876, 0.179], [2.18, 4.468, 2.883], [6.676, 1.472, 8.288], [5.088, 4.819, 2.105], [6.059, 6.862, 8.047], [0.203, 2.591, 0.688], [1.318, 1.866, 3.491], [9.602, 3.573, 9.668], [8.836, 7.688, 3.543], [9.099, 6.439, 5.967], [3.952, 7.388, 2.963], [10.389, 9.594, 5.318]], "Ti": [[8.684, 10.258, 4.719], [6.844, 5.405, 1.283], [3.527, 3.788, 1.839], [9.095, 5.938, 4.107]], "Zr": [[3.715, 9.283, 9.625], [7.79, 2.742, 3.976], [0.108, 8.623, 3.427], [9.415, 7.009, 10.155], [10.192, 1.493, 9.604], [1.03, 4.32, 9.462], [3.057, 8.989, 2.101], [5.464, 0.642, 1.64], [3.716, 2.259, 9.487], [9.655, 4.111, 1.186], [2.233, 6.419, 3.841], [0.499, 3.569, 4.23], [7.959, 8.739, 1.891], [1.969, 9.268, 6.463], [5.486, 6.402, 3.841], [7.186, 10.763, 9.721], [9.849, 9.174, 7.59], [4.601, 5.542, 8.965], [0.06, 1.0, 2.118], [7.259, 3.154, 9.653], [7.318, 7.426, 6.592], [3.182, 4.089, 6.223], [3.179, 1.149, 4.243]]}}, "structure_relaxed_by_dft": {"cubic_cell_side_angstrom": 10.792, "positions_angstrom": {"Ga": [[6.567, 4.465, 6.481], [5.592, 1.639, 6.795], [9.53, 3.65, 7.323], [6.227, 7.666, 9.711], [0.458, 9.191, 0.176], [0.154, 6.227, 6.4], [5.547, 9.783, 4.621], [1.103, 1.365, 7.121]], "O": [[6.528, 2.847, 5.659], [0.632, 7.83, 7.089], [1.385, 10.214, 2.543], [2.699, 4.843, 8.4], [3.974, 2.373, 7.464], [6.549, 1.788, 2.91], [10.052, 1.846, 7.448], [8.312, 1.573, 10.391], [2.928, 3.756, 0.074], [3.786, 1.977, 2.158], [9.543, 10.349, 2.926], [9.91, 8.415, 1.222], [1.381, 7.55, 2.254], [9.488, 3.863, 5.381], [3.312, 0.376, 9.441], [7.156, 10.426, 1.017], [8.622, 7.506, 8.249], [4.483, 9.719, 0.863], [8.651, 6.096, 1.105], [5.306, 3.724, 9.483], [5.526, 1.481, 10.642], [10.66, 8.338, 9.474], [2.15, 8.466, 4.547], [0.152, 6.922, 4.502], [7.685, 3.761, 0.794], [2.19, 0.384, 5.816], [3.857, 2.904, 4.802], [7.105, 9.813, 3.634], [7.719, 8.278, 10.613], [1.435, 2.279, 8.925], [1.405, 2.861, 6.069], [10.525, 5.049, 3.081], [9.663, 2.574, 2.939], [8.545, 1.14, 5.057], [5.668, 8.047, 5.169], [7.769, 4.205, 7.831], [6.509, 5.782, 10.344], [6.837, 5.806, 5.248], [0.001, 5.478, 10.745], [8.992, 10.453, 8.919], [7.975, 4.734, 3.176], [5.771, 9.43, 9.111], [4.383, 7.239, 10.049], [3.806, 5.629, 4.818], [4.89, 4.841, 7.045], [8.027, 9.319, 6.338], [0.01, 4.998, 7.806], [4.981, 0.374, 5.644], [1.439, 5.157, 5.421], [6.552, 7.145, 2.223], [0.132, 0.189, 0.221], [4.246, 10.36, 3.33], [3.345, 8.697, 7.679], [0.721, 10.419, 7.813], [2.221, 8.849, 0.151], [2.261, 4.431, 2.823], [6.688, 1.481, 8.29], [5.169, 4.801, 2.166], [6.039, 6.845, 8.005], [0.11, 2.703, 0.653], [1.322, 1.849, 3.497], [9.603, 3.463, 9.394], [8.828, 7.743, 3.582], [9.081, 6.429, 5.991], [3.846, 7.308, 2.849], [10.38, 9.614, 5.344]], "Ti": [[8.668, 10.255, 4.721], [6.853, 5.431, 1.295], [3.591, 3.761, 1.826], [9.129, 6.016, 4.135]], "Zr": [[3.708, 9.253, 9.574], [7.792, 2.748, 3.998], [0.114, 8.689, 3.432], [9.373, 7.014, 10.149], [10.156, 1.421, 9.528], [1.003, 4.234, 9.514], [3.027, 8.98, 2.082], [5.457, 0.627, 1.655], [3.733, 2.249, 9.472], [9.656, 4.231, 1.376], [2.094, 6.34, 3.732], [0.438, 3.491, 4.341], [7.936, 8.725, 1.894], [1.978, 9.213, 6.418], [5.356, 6.447, 3.847], [7.169, 10.746, 9.74], [9.847, 9.155, 7.581], [4.584, 5.528, 8.946], [0.059, 1.044, 2.095], [7.281, 3.155, 9.63], [7.293, 7.425, 6.564], [3.158, 4.116, 6.226], [3.198, 1.185, 4.256]]}}, "run_times": ["melt and quench on the learned potential PET-MAD-S 1.6 (with VASP's single points, to correct its pressure), 6 runs (98 to 103 atoms): 3,472 to 12,508 s each on 4 vCPUs (AMD EPYC, Intel Xeon).", "r²SCAN+rVV10 relaxation in VASP, 6 runs (98 to 103 atoms): 941 to 1,534 s each on 16 vCPUs (AMD EPYC, Intel Xeon).", "r²SCAN response to a field in VASP, 4 runs (98 to 101 atoms): 1,983 to 2,187 s each on 16 vCPUs (AMD EPYC).", "r²SCAN+rVV10 force constants in VASP, 4 runs (98 to 101 atoms): 1,015 to 1,470 s each on 16 vCPUs (AMD EPYC).", "r²SCAN+rVV10 elastic constants in VASP, 6 runs (98 to 103 atoms): 1,920 to 5,744 s each on 16 vCPUs (AMD EPYC).", "HSE06 levels in VASP, 4 runs (98 to 101 atoms): 255 to 826 s each on 16 vCPUs (AMD EPYC).", "r²SCAN optical spectrum in VASP, 4 runs (98 to 101 atoms): 966 to 1,936 s each on 16 vCPUs (AMD EPYC, Intel Xeon)."]}